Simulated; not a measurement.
{"material": "amorphous Ge₂₃As₉Se₆₈", "nominal_atomic_percent": {"As": 9.0, "Ge": 23.0, "Se": 68.0}, "how_its_cells_were_made": "A learned potential (a NEP) cooled 6 melts of about 100 atoms (starting temperature 1200 K) at 0.7 K/ps, under 0.3 GPa, and another, PET-MAD, annealed them. VASP, in r²SCAN+rVV10 without spin, then relaxed each glass's atoms and volume at 0 K. The melts were cooled under a load, which was chosen to bring six trial glasses near their measured densities. So fast a quench leaves more disorder than a real glass has, and the composition may really crystallise or unmix.", "cell": "Number 3 of 6. One cell's values scatter about the glass's.", "atoms_in_the_cell": {"As": 8, "Ge": 23, "Se": 67}, "structure": {"method": "A learned potential's quench, last relaxed in r²SCAN+rVV10 by our DFT code.", "cubic_cell_side_angstrom": 14.49, "positions_angstrom": {"As": [[8.66, 7.27, 2.6], [8.82, 10.33, 11.98], [3.09, 1.73, 3.64], [4.26, 10.64, 4.77], [0.12, 7.46, 4.51], [9.76, 2.35, 10.53], [0.83, 1.14, 9.3], [1.73, 4.93, 3.01]], "Ge": [[4.55, 6.75, 13.29], [7.86, 1.11, 2.45], [5.16, 8.79, 10.31], [0.67, 14.24, 12.21], [11.24, 1.99, 2.37], [12.1, 9.17, 8.25], [11.32, 5.03, 11.58], [5.94, 12.17, 11.69], [5.54, 13.68, 3.3], [12.53, 0.67, 5.46], [13.95, 10.71, 3.37], [13.51, 12.25, 0.3], [1.79, 8.04, 11.34], [6.61, 2.28, 7.84], [13.31, 11.85, 6.18], [6.5, 9.79, 6.88], [6.58, 1.01, 10.64], [10.87, 5.15, 0.41], [3.14, 3.99, 0.06], [9.55, 8.82, 5.32], [3.08, 2.36, 7.16], [10.28, 1.51, 7.3], [14.1, 6.23, 9.22]], "Se": [[11.67, 2.72, 11.93], [1.26, 5.23, 0.64], [4.22, 10.92, 10.63], [7.31, 0.18, 4.56], [6.0, 0.31, 1.24], [8.74, 4.59, 13.94], [5.85, 3.16, 9.91], [0.02, 13.48, 10.08], [4.91, 4.4, 1.63], [13.69, 8.55, 2.53], [0.69, 12.22, 2.0], [9.82, 0.33, 1.41], [12.22, 6.34, 13.34], [2.29, 12.75, 13.18], [10.65, 0.46, 9.35], [1.47, 1.86, 11.55], [1.53, 2.45, 5.34], [7.97, 12.11, 10.51], [6.33, 7.72, 12.1], [11.64, 8.05, 6.21], [12.37, 3.35, 0.82], [4.88, 14.31, 11.75], [8.39, 1.18, 12.14], [11.95, 11.69, 4.25], [8.39, 6.77, 4.98], [5.48, 8.57, 5.13], [4.01, 4.61, 12.45], [11.79, 5.57, 9.27], [6.92, 8.45, 8.8], [9.46, 9.5, 3.07], [5.13, 2.87, 6.1], [10.88, 6.35, 2.41], [12.19, 11.51, 8.23], [9.99, 3.15, 4.03], [0.78, 5.1, 7.47], [3.37, 13.9, 4.22], [5.23, 6.68, 1.09], [8.61, 11.49, 14.09], [14.4, 8.47, 8.43], [10.4, 14.18, 5.77], [11.7, 11.05, 0.75], [1.36, 1.6, 1.93], [6.27, 11.22, 13.85], [0.69, 10.55, 5.46], [2.74, 8.28, 13.47], [2.41, 3.99, 8.79], [0.79, 10.93, 13.29], [8.99, 5.49, 11.75], [2.86, 1.63, 0.12], [11.12, 8.52, 10.34], [11.14, 10.57, 11.51], [4.97, 11.58, 6.9], [0.53, 6.0, 11.35], [12.19, 2.76, 6.53], [13.12, 0.8, 3.21], [8.73, 10.6, 6.61], [6.91, 0.03, 8.46], [2.42, 7.09, 3.85], [13.33, 14.37, 13.74], [5.91, 11.37, 3.16], [14.33, 13.98, 6.44], [13.93, 5.27, 3.69], [2.97, 0.36, 8.38], [0.37, 9.97, 11.06], [8.13, 3.49, 2.61], [8.66, 3.26, 7.17], [3.29, 7.57, 9.56]]}}, "density": {"method": "The volume that VASP's r²SCAN+rVV10 gave after the learned potential's quench.", "known_error": "It was about 4% under the measured density in 32 chalcogenide glasses and films.", "g_per_cm3": 4.13}, "thermal_conductivity": {"method": "Calculated by the harmonic theory of Allen and Feldman, in r²SCAN+rVV10 without spin, by our plane-wave PAW DFT code. That relaxed the cell's atoms again at its volume, to 0.003 eV/Å, and found its force constants by perturbation theory, at 300 eV and Γ. They were interpolated to 4×4×4 wavevectors, with the long-ranged forces of the Born charges. A mode's diffusivity sums its couplings to the others by the heat flux, and we gave that sum's delta function a Gaussian's standard deviation of 0.41 meV, which is four spacings of the lower half of the modes. The modes have Bose–Einstein statistics, and the structure is frozen at every temperature. Anharmonicity, the long free paths of sound waves, any electrons' heat and a film's interfaces are left out.", "known_error": "It usually reads low, and it failed its check on changes. For about 35 chalcogenide glasses and films at room temperature, it gave a median of about 0.75 of the measured value, and 0.6 to 1.15 for eight in ten. Most bulk selenides read about 0.7, as did Ge₂Sb₂Te₅, the best-measured film, while one laboratory's films and two Te-rich glasses mostly read high. It followed the changes among bulk Ge–Ga–Se glasses, but among like tellurides it did worse than assuming none. Other temperatures are unchecked, and many such glasses soften or crystallise below 600 K.", "at_300_k_w_per_m_k": 0.135, "along_x_y_and_z_at_300_k_w_per_m_k": [0.133, 0.128, 0.144], "by_temperature_w_per_m_k": {"100 K": 0.118, "150 K": 0.127, "200 K": 0.132, "250 K": 0.134, "300 K": 0.135, "400 K": 0.137, "500 K": 0.137, "600 K": 0.138}}, "dielectric_response": {"method": "Perturbation theory in r²SCAN+rVV10 by our DFT code, on one shifted k-point, with the ions' part from the harmonic modes at Γ. One soft mode can dominate that part in a cell.", "known_error": "These weren't checked against measurements, and defect levels in a quenched cell's gap can inflate them. In 99 chalcogenide cells the electronic constant was a median 6% above that of a method in VASP, and the static one 9%.", "electronic_dielectric_constant": 6.11, "static_dielectric_constant": 8.47, "mean_born_charges_e": {"As": 1.73, "Ge": 2.41, "Se": -1.03}}, "run_times": ["r²SCAN+rVV10 relaxation, perturbation theory with a field and Allen–Feldman sums in our DFT code (98 atoms): 1,003 s on 16 vCPUs (AMD EPYC)."]}